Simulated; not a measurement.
{"step": "SiHBr3* → SiBr3* + H*", "face": "Mo(321)", "about": "Part of a network of reactions for the thermal atomic layer deposition of Mo on itself. The slab was cut from the crystal at rev-vdW-DF2's lattice (a = 3.149 Å), and is 8.2 Å thick, with its lowest 45% of atoms held. It has narrow (110) terraces, between close-packed steps. In rev-vdW-DF2's tests of this slab with Cl, CO and an adatom, a finer k-mesh than the energies' moved an energy of adsorption by up to 0.02 eV (0.9%), a wider cell (where the site was the same) by 0.010 eV (0.5%), and more held layers by 0.007 eV (0.4%), where the percentages are of those energies' mean size.", "method": "Plane-wave PAW DFT in our DFT code. rev-vdW-DF2 made the structures and vibrations, from starts that learned potentials proposed, and r²SCAN+rVV10, optB88-vdW and RPBE are single points on those structures. optB88-vdW is close kin to rev-vdW-DF2, so their agreement shows little, and RPBE has no dispersion, so it binds large fragments too weakly. A star marks what is adsorbed. Each fragment is alone in its cell on a clean face, where a film that grows is crowded and rough. Energies are electronic, with no zero-point energy unless they say so. The slab is Mo66, with its lowest 30 atoms held, in a cell of 1.11 nm² by 27.5 Å, with a dipole correction. Its k-mesh is 2×2 shifted for structures and 3×3 for energies, which are extrapolated from a Gaussian smearing of 0.2 eV. Each energy had a search for lower electronic states. rev-vdW-DF2's also tested for a magnet, and the other methods have spin only where it found one. Wavenumbers are with the slab held still, so by the reduced mass the stretch of a bond to one of its atoms is too low, by up to about half where that atom is much the lighter. Reactants and products are each at their lowest found, and apart, from runs that aren't among those timed here. For a metal complex that any cycle doses, a whole silane, H2, O2, O3 and N2O, that is only among the forms in which it lands from the gas. Free molecules and solids were relaxed in rev-vdW-DF2 too, in cells and meshes of their own, and each method has one cutoff for them and the slab. Atoms count as bonded within 1.22 times the sum of their covalent radii plus 0.1 Å, and hollows of different stacking aren't told apart.", "search": "The learned potential PET-MAD began 18 scans and 40 guesses with the bonds half made, and refined the lowest, which it also tried at 24 other places. Another learned potential climbed from 32 copies of the lowest tops. DFT tried 4 of the lowest paths, and a lower one may exist. Moves between sites and conformers are taken to be faster than the step. One calculator jumped between all these structures, which is the likely cause of any warning on its trajectory's energy.", "known_errors": ["Against 15 barriers of small molecules on Ru, Rh, Ir and NiAl, derived from measurements (three are those of functionals that match molecular beams, one of them RPBE), the mean absolute error was 0.41 eV (46% of the mean size) in rev-vdW-DF2, 0.50 (55%) in r²SCAN+rVV10, 0.35 (39%) in optB88-vdW and 0.16 (18%) in RPBE. On average rev-vdW-DF2 put the 7 from the gas 0.56 eV (77%) too low, the 5 splittings on the surface 0.29 eV (31%) too low and the 3 recombinations 0.28 eV (22%) too high. In rev-vdW-DF2, 29 differences between them of over 0.2 eV (0.87 on average) were 58% off, and 86% had the right sign. So rev-vdW-DF2 missed our pass mark (0.2 eV and 25%, with differences under 50% off and 85% right in sign). RPBE met it. Trends between faces are barely tested. No measured case had a halogen, a precursor or a large ligand, or was on Mo or a silicide.", "A random 162 steps were searched again on PET-MAD alone, about three times as hard and from another seed. In rev-vdW-DF2 its top was over 0.1 eV lower (about 14% of a typical barrier) in 24, and that much higher in 11. Only 10 of the lower ones were converged saddles that lead to the products, and those were at most 0.5 eV lower.", "As a test of the program alone, VASP made r²SCAN+rVV10 single points on the same structures for 1099 steps of smaller fragments without spin. Its barriers differed from our DFT code's by a mean 0.004 eV (0.6% of their mean size), and by at most 0.03."], "outcome": "On the lowest proposed path DFT couldn't converge this step's saddle, so the barrier is only an estimate, which may be too high or too low. The top is no stationary point: DFT relaxed it with its reacting coordinates held where PET-MAD's path was highest, and with springs on any other bond within the adsorbate that was about to part. Its distances from the slab were held too, as a first relaxation slid away from that point or was otherwise unsound. ", "in_rev-vdW-DF2": {"apart": {"SiBr3*": "Br to 1 Mo; Br to 2 Mo (×2)", "H*": "H to 2 Mo"}, "at_the_top": {"bonds_to_the_slab_Å": {"Br4–Mo(s)": [2.71], "Br5–Mo(s)": [2.73]}, "own_bonds_Å": {"Br1–Si2": 2.21, "Si2–H3": 1.47, "Si2–Br4": 2.29, "Si2–Br5": 2.31}, "bader_charge_e": -0.21, "bader_charges_e": {"Br1": -0.65, "Si2": 2.31, "H3": -0.61, "Br4": -0.62, "Br5": -0.62}, "work_function_eV": {"clean": 4.45, "with_it": 3.78}, "d_band_centre_of_the_bonded_atoms_when_clean_eV": -0.15, "largest_move_of_a_slab_atom_Å": 0.12, "wavenumbers_cm-1": "9i 6 20 29 74 82 90 95 132 237 332 425 530 616 2215", "structure_Å": "Br1 0.00 0.00 2.97; Si2 -1.48 -1.54 3.55; H3 -1.61 -1.60 5.02; Br4 -0.86 -3.61 2.78; Br5 -3.55 -1.08 2.65; Mo(s) -1.19 -3.65 0.08; Mo(s) -3.23 -1.76 0.03"}}, "notes": ["SiHBr3* has no energy, as it relaxed to SiH* + 3 Br*."], "doubts": ["Some of these results are doubtful; see the notes after them."], "notes_on_the_results": {"doubts": ["On PET-MAD the molecule broke as it landed in 65 of 112 tries, so it probably also has a faster way to split than this one."]}, "run_times": ["a search for a fragment's poses with the learned potential PET-MAD (71 atoms): 675 s on 16 vCPUs (Intel Xeon).", "a search for a step's saddles with the learned potential PET-MAD (71 atoms): 1,208 s on 16 vCPUs (AMD EPYC).", "rev-vdW-DF2 search for a saddle and its ends in our DFT code, with the learned potential PET-MAD choosing the steps, 3 runs (71 atoms): 500 to 2,798 s each on 16 vCPUs (AMD EPYC, Intel Xeon).", "rev-vdW-DF2 relaxation of a slab in our DFT code (66 atoms): 29 s on 16 vCPUs (AMD EPYC).", "rev-vdW-DF2 single point on a slab in our DFT code, with a search for lower electronic states, 3 runs (66 to 71 atoms): 27 to 663 s each on 16 vCPUs (AMD EPYC, Intel Xeon).", "r²SCAN+rVV10 single point on a slab in our DFT code, with a search for lower electronic states, 2 runs (66 to 71 atoms): 185 to 262 s each on 16 vCPUs (AMD EPYC).", "optB88-vdW single point on a slab in our DFT code, with a search for lower electronic states, 2 runs (66 to 71 atoms): 40 to 56 s each on 16 vCPUs (AMD EPYC).", "RPBE single point on a slab in our DFT code, with a search for lower electronic states, 2 runs (66 to 71 atoms): 35 to 128 s each on 16 vCPUs (AMD EPYC, Intel Xeon).", "searches for saddles and their ends with a learned potential, and not DFT (71 atoms): 22 s on one shared H100.", "rev-vdW-DF2 relaxation of a held top in our DFT code, with the learned potential PET-MAD choosing the steps, 2 runs (71 atoms): 80 to 101 s each on 16 vCPUs (AMD EPYC).", "rev-vdW-DF2 force constants of an adsorbate by finite differences in our DFT code (71 atoms): 781 s on 16 vCPUs (AMD EPYC)."]}